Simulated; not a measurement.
{"formula": "CoGeTe", "space_group": "Pbca", "property": "point defect", "of": {"defect": "Br on Te's site"}, "method": {"name": "DD-RSH-CAM supercell at one k-point, with the atoms held where r²SCAN left them after a search in PBEsol, and corrected for its size", "program": "VASP 6.6.1, with our DFT code for the band gap and the permittivities, and pydefect 0.10.1 for the correction", "known_error": "Seventeen donors' levels were 0.19 eV from measured ones on average, but the six deeper than 0.1 eV were 0.4 off and the worst 1.7."}, "caution": "Some of these results are doubtful; see the notes after them.", "structure": {"cell": {"a": 6.168, "b": 6.208, "c": 11.128}, "sites": [["Co", "8c", 0, 0.1105, 0.1108], ["Ge", "8c", 0.1631, 0.2256, 0.9315], ["Te", "8c", 0.1184, 0.0093, 0.6755]], "relaxed_in": "r²SCAN", "starting_structure": "a calculated one from the Materials Project"}, "values": {"stable_charges": null, "transition_levels": null}, "ground_state": {"method": "r²SCAN", "program": "our DFT code", "energy_above_hull_meV_per_atom": 18, "magnetic_order": "none"}, "notes_on_the_results": {"notes": ["Those differ slightly, which adds to the error of any difference between the runs, and can by itself fail a check.", "Charges from +1 to −1 were calculated, in a supercell of 96 atoms whose images lie 12.4 Å apart. There, at one mean-value k-point, away from Γ, VASP relaxed ten defect structures with PBEsol, and then, with r²SCAN, the best at each charge that the defect held. A relaxation stops, often at its first step in the second functional, once it is predicted to gain under 4 meV more in the first or 8 meV in the second, and that gain is counted. One that runs out of steps may have up to 50 meV left. The size correction (after Kumagai and Oba) uses a static permittivity of 31 to 33 by axis, from our DFT code's perturbation theory with r²SCAN. That functional gives this crystal a direct gap of only 0.34 eV, so the permittivity is a rough one, from a coarse k-mesh that avoids the points of high symmetry.", "VASP then ran DD-RSH-CAM on two of the defect's structures and on the perfect cell, with the atoms held. Those are the states that were stable in r²SCAN or might become so, and the hybrid hasn't tested any other charge. The valence-band top is the perfect cell's highest level, moved by r²SCAN's step from its k-point to the true top, and the gap of 0.8 eV is DD-RSH-CAM's by our DFT code. These values leave out spin–orbit coupling, which hardly changes the ground state's gap. DD-RSH-CAM's share of exact exchange falls from 100% at short range to 4% at long range, which is the inverse of the crystal's electronic permittivity, and is half way between at 0.4 Å. Where a band edge is made of d levels whose shell isn't full, DD-RSH-CAM's gap can be far too wide: by 1 to 3 eV in the monoxides from MnO to NiO (Liu et al., 2020, J. Phys.: Condens. Matter 32, 015502). In our tests it is 0.7 eV too wide in TiO₂, whose shell is empty, and in LiCoO₂, whose cobalt has no moment, it is 6.5 eV where HSE06 gives 4.2.", "Its levels in DD-RSH-CAM aren't settled, since not every run finished soundly.", "Counting from the valence-band top, the study from r²SCAN's energies, in HSE06's gap of 0.8 eV, has (+1/0) shallow, about 0.01 eV from the conduction-band bottom by a hydrogen-like model.", "These further numbers aren't settled. DD-RSH-CAM has only a state at a charge of +1, and so no level.", "The remaining notes are on the crystal's structure and ground state.", "The ground state's band edges weren't searched for again with spin–orbit coupling, so its gap with that may be too wide.", "In r²SCAN, a gap as narrow as this crystal's is often half the real one, or less."]}, "run_times": {"this_property": ["Our DFT code, r²SCAN DFPT permittivity and Born charges with their ground state (24 atoms, 90 k-points, 324-point k-mesh for the density and further k-points of its own for the field's response): 3.8 min on 16 vCPUs (AMD EPYC).", "Our DFT code, RPA@r²SCAN dielectric matrix at one q-point with its ground state (24 atoms, 2 k-points, 1,778 empty bands, 150 eV screening cutoff): 97 s on 16 vCPUs (AMD EPYC).", "Our DFT code, DD-RSH-CAM single point, 2 runs (24 atoms, 54 k-points): 5.6 to 6.1 min each on 32 vCPUs (AMD EPYC).", "Our DFT code, DD-RSH-CAM's screened stand-in single point with band energies, 2 runs (24 atoms, 54 k-points): 7.7 min (bands at 4 k-points) and 11 min (bands at 5 k-points) on 32 vCPUs.", "Our DFT code, r²SCAN single point (24 atoms, 24 k-points): 14 s on 4 vCPUs (AMD EPYC).", "Our DFT code, HSE06 single point with band energies, 3 runs (24 atoms, 54 k-points): from 6.4 min (bands at 4 k-points) to 9.2 min (bands at 10 k-points) on 32 vCPUs (AMD EPYC), summing to 24 min.", "Our DFT code, HSE06 single point (24 atoms, 54 k-points): 3.9 min on 32 vCPUs (AMD EPYC).", "Our DFT code, r²SCAN single point with band energies (24 atoms, 75 k-points, bands at 4 k-points): 10 s on 16 vCPUs (AMD EPYC).", "Our DFT code, r²SCAN DFPT permittivity and Born charges with their ground state (24 atoms, 18 k-points): 14 min on 16 vCPUs (AMD EPYC).", "Our DFT code, r²SCAN DFPT Γ-point phonons with their ground state (24 atoms, 18 k-points): 1.7 h on 16 vCPUs (AMD EPYC).", "pydefect, finite-size charge corrections, 10 runs: 2 to 4 s each on 4 vCPUs, summing to 30 s.", "Its runs, timed or not, include those on the perfect crystal, and the semilocal search for the defect's structures."]}}